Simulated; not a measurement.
{"formula": "CaAgBiSe3", "space_group": "P2_1/m", "property": "spin–orbit splittings at the band edges", "method": {"name": "r²SCAN with spin–orbit coupling", "program": "dft", "known_error": "In our tests on 11 semiconductors with no atom heavier than tellurium, r²SCAN's split-off energies were typically 5% under the measured ones (in Carrier and Wei, arXiv:cond-mat/0403409), while its gaps are usually too narrow, and its spin splittings have had only one test against measurement (Sakano et al., arXiv:1205.3005)."}, "notes": ["The bands, and so the gap, were made self-consistent with spin–orbit coupling, with no atom moved.", "The crystal has an inversion, which with time reversal keeps every level twofold, so no band's spins are split.", "Coordinates of k are in the reciprocal axes of the conventional cell.", "The remaining notes are on the crystal's structure and ground state.", "r²SCAN+rVV10 puts Cu's and Ag's filled d levels too high, so such a compound's gap is typically 0.6 to 1.1 eV too narrow, and can close.", "With spin–orbit coupling a gap in r²SCAN+rVV10 is usually too narrow, so it needn't be nearer the real one than the gap without."], "structure": {"cell": {"a": 8.362, "b": 4.109, "c": 9.124, "beta": 102.5}, "sites": [["Ag", "2e", 0.0887, 0.25, 0.0831], ["Ca", "2e", 0.1868, 0.25, 0.7437], ["Bi", "2e", 0.6737, 0.25, 0.6652], ["Se", "2e", 0.0888, 0.25, 0.3798], ["Se", "2e", 0.5811, 0.25, 0.3421], ["Se", "2e", 0.7416, 0.25, 0.0039]], "relaxed_in": "r²SCAN+rVV10", "starting_structure": "a calculated one from the Alexandria database"}, "values": {"r²SCAN_gap_without_the_coupling_eV": 1.34, "r²SCAN_gap_with_the_coupling_eV": 0.64, "valence_top_at": "zone-boundary point k = (0, 0, 0.5)", "conduction_bottom_at": "zone-boundary point k = (0.5, 0, −0.5)", "valence_spin_splitting_meV": 0, "valence_spin_splitting_coefficient_α_eV_Å": 0, "conduction_spin_splitting_meV": 0, "conduction_spin_splitting_coefficient_α_eV_Å": 0}, "ground_state": {"method": "r²SCAN+rVV10", "program": "dft", "energy_above_hull_meV_per_atom": 80, "magnetic_order": "none"}, "notes_on_the_results": {"notes": ["Without the coupling, the conduction edge at the zone-boundary point k = (0.5, 0, −0.5) has three levels within 675 meV. With it, the second pair of levels there lies 903 meV higher than the first, and the third 1.39 eV higher. The closest fit to one threefold level has a split-off energy of 1.00 eV. That doesn't count as a value, since levels so far apart may be unrelated, and fit by chance.", "Without the coupling, the valence edge isn't a threefold level that lies clear of the other bands, so it gets no split-off energy."]}, "run_times": {"this_property": ["r²SCAN single point, 2 runs (12 atoms): 14 s (36 k-points) and 22 s (140 k-points) on 4 vCPUs (AMD EPYC).", "r²SCAN single point with band energies (12 atoms, 36 k-points, bands at 92 k-points): 14 s on 16 vCPUs (AMD EPYC).", "r²SCAN single point with band energies (12 atoms, 36 k-points, bands at 29 k-points): 21 s on 4 vCPUs (AMD EPYC).", "r²SCAN+SOC single point with band energies (12 atoms, 36 k-points, with a search for the band edges over many further k-points): 20 s on 16 vCPUs (AMD EPYC).", "Together these used 13 vCPU-minutes."]}}